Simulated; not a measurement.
{"formula": "Cu2ZnNiTe4", "space_group": "I-42m", "property": "orbital make-up of the electronic states", "method": {"name": "r²SCAN+rVV10, with Löwdin's projections of the states", "program": "our DFT code", "known_error": "In our tests on 61 crystals, our DFT code and VASP agreed within 0.05 eV on a centre and 1 point on a share nine times in ten, but another choice of orbitals often changes a share by 10 to 60% of itself, and typically moves a centre by 0.1 eV, or by 0.3 for an early metal's d and 0.7 for a metal's p."}, "notes": ["Our DFT code projects the states on free atoms' orbitals, made orthogonal by Löwdin's method, and our own script averages over energy, so counts and shares are approximate.", "A shell's centre is the mean energy of the middle 80% of its filled states, over all its element's atoms, and its marks are the means around their 10% and 90% points. Its count includes its share of the bonds, so a formally empty shell has one too.", "In our tests against measurement (in arXiv:1505.05245 and arXiv:2007.11150), r²SCAN put the d states of Zn and Cd 1.6 to 3.2 eV too high.", "Energies are from the Fermi level, and states are counted down to −12 eV, or −17 for Zn 3d, Te 5s and Te 5p. A shell may have gaps between its marks, so its centre is a mean and needn't be a level. Weight in a distant band can pull a mark far out, and the centre too.", "Densities of states are of both spins, and are converged to about 5%, except beside narrow peaks and in dips. Those at the Fermi level are averaged over about 0.1 eV, so beside a steep edge they take in its tail.", "The rest of the states lies in shells that aren't named, such as most elements' outer s, or in no orbital, as between the atoms. Most metals' empty p shells aren't projected on, so their neighbours' counts and shares take in part of that weight.", "These states are calculated without spin–orbit coupling, which would split Te 5p."], "caution": "The crystal's structure or ground state is in some doubt; see the notes after the results.", "values": {"filled_shells": {"Cu 3d": {"electrons_per_atom": 9.7, "centre_eV": -2.67, "lower_mark_eV": -3.7, "upper_mark_eV": -1.4}, "Zn 3d": {"electrons_per_atom": 10.0, "centre_eV": -7.08, "lower_mark_eV": -7.1, "upper_mark_eV": -7.0}, "Ni 3d": {"electrons_per_atom": 8.8, "centre_eV": -2.03, "lower_mark_eV": -3.6, "upper_mark_eV": -0.6}, "Te 5s": {"electrons_per_atom": 1.8, "centre_eV": -11.42, "lower_mark_eV": -12.0, "upper_mark_eV": -8.0}, "Te 5p": {"electrons_per_atom": 4.6, "centre_eV": -2.93, "lower_mark_eV": -5.0, "upper_mark_eV": -0.6}}, "states_at_the_fermi_level_per_eV_per_atom": 0.65, "mean_states_per_eV_per_atom_in_ranges_from_the_fermi_level": {"−1.5 to 0 eV": 0.86, "−0.3 to 0 eV": 0.74, "0 to 0.3 eV": 0.52, "0 to 1.5 eV": 0.33}, "shares_at_the_fermi_level_percent": {"Te 5p": 57, "Ni 3d": 23, "Cu 3d": 13, "Te 5s": 1, "the rest": 6}, "states_at_the_fermi_level_per_eV_per_atom_of_its_element": {"Cu 3d": 0.32, "Zn 3d": 0.017, "Ni 3d": 1.17, "Te 5s": 0.017, "Te 5p": 0.74}}, "structure": {"cell": {"a": 5.835, "c": 11.745}, "sites": [["Cu", "4d", 0, 0.5, 0.25], ["Zn", "2a", 0, 0, 0], ["Ni", "2b", 0, 0, 0.5], ["Te", "8i", 0.2375, 0.2375, 0.374]], "relaxed_in": "r²SCAN+rVV10", "starting_structure": "a calculated one from the Open Quantum Materials Database"}, "ground_state": {"method": "r²SCAN+rVV10", "program": "our DFT code", "energy_above_hull_meV_per_atom": 115, "magnetic_order": "antiferromagnetic"}, "notes_on_the_results": {"notes": ["Within 1.5 eV of the Fermi level the density of states, per eV and atom and averaged over about 0.1 eV, is highest (1.19) at the lower end of that range. Within 1.5 eV of the Fermi level it is lowest (0.004) at the upper end of that range.", "The remaining notes are on the crystal's structure and ground state.", "DFT often gives a metal weak moments that the real one lacks, so this one's may not be real.", "Against the structure on which the magnetic orders were first compared, the lowest one's relaxation strains the crystal by up to 1.6%."]}, "run_times": {"this_property": ["Our DFT code, r²SCAN+rVV10 single point with density of states (16 atoms, 108 k-points, 726-point k-mesh for the density of states, spin-polarised): 2.3 min on 16 vCPUs (Intel Xeon)."]}}